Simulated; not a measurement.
{"formula": "Ni", "space_group": "R-3m", "property": "optical response and colour of a metal", "method": {"name": "r²SCAN", "program": "dft", "known_error": "In our tests on 21 metals, its reflectance near 633 nm missed the measured one by 4 percentage points in the median, but by 19 to 28 in copper, TiN and AuAl₂, and in an earlier test by 38 in VN."}, "notes": ["The spectrum is that of independent particles, without local fields or spin–orbit coupling. The free electrons' damping isn't calculated, but taken as 0.1 eV. The transitions between bands are smeared by 0.1 eV, and their lifetimes, which would smooth peaks and dips, are left out.", "A reflectance is a flat surface's at normal incidence, and the colour is that of its mirror reflection in daylight. They and ε are means over polarisations. The film is free-standing and has that mean ε, and the sunlight is AM1.5G. The sphere is far smaller than the wavelength, and a value for a range is a mean over photon energy.", "These are the figures of the magnetic order that is given, and can change much with that order. The plasma energy and colour can be far off if the moments are false.", "The lowest plasmon is taken as the first energy at which ε₁ rises through zero with an ε₂ under 2, or under 5 if that zero is sharp.", "The remaining notes are on the crystal's structure and ground state.", "r²SCAN can give a metal moments that are too large, or that the real one lacks, and can choose the wrong order."], "caution": "The crystal's structure or ground state is in some doubt; see the notes after the results.", "values": {"unscreened_plasma_energy_of_free_electrons_eV": 6.78, "least_unscreened_plasma_energy_over_polarisations_eV": 6.01, "polarisation_of_plasmon_and_onset": "across c", "lowest_plasmon_eV": null, "interband_onset_eV": null, "reflectance_percent": {"450 nm": 68, "550 nm": 69, "633 nm": 71, "650 nm": 72}, "permittivity_at_633_nm": {"ε1": -16, "ε2": 22}, "interband_ε2": {"0.5 eV": 73, "0.75 eV": 47, "1 eV": 37, "1.25 eV": 35, "1.5 eV": 35, "2 eV": 21, "3 eV": 10, "5 eV": 3.8}, "plasmonic_quality_−ε1/ε2_at_633_nm": 0.72, "colour_CIELAB": {"L*": 87, "a*": 0, "b*": 1, "C*": 1}, "sunlight_absorbed_by_an_opaque_piece_percent": 26, "daylight_through_a_10_nm_film_percent": 19, "width_of_hyperbolic_range_eV": 0.0, "absorption_of_a_small_sphere_in_water_um2_per_um3": {"400 to 700 nm": 13, "700 to 1350 nm": 3.2}, "mean_interband_ε2_from_800_to_2500_nm": 42}, "measured": ["Measured on Ni (Fm-3m): plasma energy 4.9 eV."], "structure": {"cell": {"a": 2.458, "c": 18.169}, "sites": [["Ni", "3a", 0, 0, 0], ["Ni", "6c", 0, 0, 0.2226]], "relaxed_in": "r²SCAN", "starting_structure": "a calculated one from the Alexandria database"}, "ground_state": {"method": "r²SCAN", "program": "dft", "energy_above_hull_meV_per_atom": 20, "magnetic_order": "ferromagnetic"}, "notes_on_the_results": {"notes": ["The free electrons' plasma energy is 6.78 eV (7.1 across c and 6.0 along c). The plasmon is given for light polarised across c, where the crystal conducts best. That polarisation's ε₁ first rises through zero at 5.13 eV, but with an ε₂ of 4.2 that is too damped to count as a plasmon. With such a loss a zero counts only if its width is under a fifth of its energy, and this one's width is 1.66 eV. That polarisation has no plasmon up to 24 eV.", "Up to 8 eV, the mean ε₂ of the transitions between bands has a local peak of 8.4 at 6.1 eV. For light polarised across c, the ε₂ of the transitions between bands is already over 1 at 0.3 eV, the lowest energy that is looked at, so no onset is given.", "At 633 nm, depending on the polarisation, it reflects 72% across c and 70% along c, a contrast of 2 points.", "Between 0.5 and 5 eV, a small sphere of it in water absorbs with its most prominent peak at 4.65 eV, where its cross-section for each volume is 113 μm² per μm³ and ε is −2.4 + 4.1i for the polarisation that absorbs most. The sphere's plasmon needs ε₁ near −3.5 and a small ε₂.", "From 5.37 eV to 5.54 eV, ε₁ is negative for one polarisation and positive for another, and that is the widest of several such stretches. But to count as hyperbolic it has to be larger in size than ε₂ in both, and no such range is 0.05 eV wide. Within that stretch it comes nearest at 5.46 eV, where ε is −0.11 + 5.3i across c and 0.10 + 5.0i along c.", "The remaining notes are on the crystal's structure and ground state.", "Another structure of this formula, a measured one (COD 9013024) in space group Fm-3m, lies 20 meV per atom below the crystal."]}, "run_times": {"this_property": ["r²SCAN single point with independent-particle optics (3 atoms, 8,192 k-points, 27 empty bands, k·p interpolation between the k-points, spin-polarised): 23 min on 4 vCPUs (AMD EPYC)."]}}